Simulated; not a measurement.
{"formula": "ErCuS2", "space_group": "Pnma", "property": "infrared spectrum", "method": {"name": "r²SCAN, from the harmonic vibrations at Γ and the Born charges", "program": "our DFT code", "known_error": "In our tests of r²SCAN on 200 measured infrared and Raman lines of 41 crystals, half of the frequencies were within 1.6% and nine in ten within 7%, soft ones worst, but no intensity was compared with a measurement; none of those tests used our PAW files with 4f in the core."}, "notes": ["By symmetry, the optical modes are 8Ag + 4B1g + 8B2g + 4B3g, seen in Raman spectra alone; 7B1u + 3B2u + 7B3u, seen in infrared spectra alone; and 4Au, seen in neither.", "Only a few kinds of bond are examined in naming a mode's motion, so it may also stretch others.", "The lines are at their harmonic, transverse frequencies. Stability away from Γ wasn't calculated. Intensities are areas, averaged over directions and for a mole of the formula as it's written. A relative one has the largest as 100, and is null where symmetry forbids the line. Brackets give the direction of the field that is absorbed. Only the main shares of the kinetic energy are given.", "The remaining notes are on the crystal's structure and ground state.", "Er is calculated as trivalent, with its 4f electrons held in the core, so their moment and levels are left out. Its PAW file is pslibrary's, regenerated with an added f projector that was set by agreement with VASP.", "r²SCAN puts Cu's and Ag's filled d levels too high, so such a compound's gap is typically 0.6 to 1.1 eV too narrow, and can close."], "structure": {"cell": {"a": 13.278, "b": 3.911, "c": 6.214}, "sites": [["Er", "4c", 0.1341, 0.25, 0.0003], ["Cu", "4c", 0.4556, 0.25, 0.1215], ["S", "4c", 0.2956, 0.25, 0.2595], ["S", "4c", 0.4603, 0.25, 0.744]], "relaxed_in": "r²SCAN", "starting_structure": "a measured one from the Crystallography Open Database"}, "values": {"infrared_active_lines": 17, "strongest_line_cm-1": 194, "its_intensity_km_per_mol": 503, "total_intensity_km_per_mol": 1423, "highest_polar_longitudinal_frequency_cm-1": 372, "lines": [{"frequency_cm-1": 36, "symmetry": "Au", "relative_intensity": null, "raman_active": false, "kinetic_energy": "Er 53%, Cu 30%, S 17%"}, {"frequency_cm-1": 53, "symmetry": "Ag", "relative_intensity": null, "raman_active": true, "kinetic_energy": "Er 69%, S 18%"}, {"frequency_cm-1": 63, "symmetry": "B3g", "relative_intensity": null, "raman_active": true, "kinetic_energy": "Er 85%"}, {"frequency_cm-1": 65, "symmetry": "B3u (∥ a)", "relative_intensity": 0, "raman_active": false, "kinetic_energy": "Cu 45%, Er 36%, S 19%"}, {"frequency_cm-1": 68, "symmetry": "B1g", "relative_intensity": null, "raman_active": true, "kinetic_energy": "Er 84%"}, {"frequency_cm-1": 68, "symmetry": "B2u (∥ b)", "relative_intensity": 0, "raman_active": false, "kinetic_energy": "Cu 74%, Er 23%"}, {"frequency_cm-1": 69, "symmetry": "Au", "relative_intensity": null, "raman_active": false, "kinetic_energy": "Cu 66%, Er 31%"}, {"frequency_cm-1": 76, "symmetry": "B1u (∥ c)", "relative_intensity": 1, "raman_active": false, "kinetic_energy": "Cu 81%, S 17%"}, {"frequency_cm-1": 78, "symmetry": "B2g", "relative_intensity": null, "raman_active": true, "kinetic_energy": "Cu 70%, Er 17%"}, {"frequency_cm-1": 79, "symmetry": "Ag", "relative_intensity": null, "raman_active": true, "kinetic_energy": "Cu 64%, Er 27%"}, {"frequency_cm-1": 84, "symmetry": "B1g", "relative_intensity": null, "raman_active": true, "kinetic_energy": "Cu 88%"}, {"frequency_cm-1": 84, "symmetry": "B3g", "relative_intensity": null, "raman_active": true, "kinetic_energy": "Cu 91%"}, {"frequency_cm-1": 87, "symmetry": "B2g", "relative_intensity": null, "raman_active": true, "kinetic_energy": "Cu 53%, Er 35%"}, {"frequency_cm-1": 90, "symmetry": "B3u (∥ a)", "relative_intensity": 5, "raman_active": false, "kinetic_energy": "Cu 66%, Er 28%"}, {"frequency_cm-1": 92, "symmetry": "Ag", "relative_intensity": null, "raman_active": true, "kinetic_energy": "Cu 75%"}, {"frequency_cm-1": 100, "symmetry": "B1u (∥ c)", "relative_intensity": 1, "raman_active": false, "kinetic_energy": "Er 85%"}, {"frequency_cm-1": 105, "symmetry": "B2g", "relative_intensity": null, "raman_active": true, "kinetic_energy": "Er 70%, Cu 23%"}, {"frequency_cm-1": 124, "symmetry": "B1u (∥ c)", "relative_intensity": 1, "raman_active": false, "kinetic_energy": "Cu 64%, Er 32%"}, {"frequency_cm-1": 129, "symmetry": "B2g", "relative_intensity": null, "raman_active": true, "kinetic_energy": "Er 66%, Cu 30%"}, {"frequency_cm-1": 139, "symmetry": "Ag", "relative_intensity": null, "raman_active": true, "kinetic_energy": "Er 78%, Cu 16%"}, {"frequency_cm-1": 147, "symmetry": "B3u (∥ a)", "relative_intensity": 2, "raman_active": false, "kinetic_energy": "Er 59%, Cu 40%"}, {"frequency_cm-1": 194, "symmetry": "B2u (∥ b)", "relative_intensity": 100, "raman_active": false, "kinetic_energy": "S 79%, Er 17%", "motion": "stretches Cu–S"}, {"frequency_cm-1": 200, "symmetry": "Au", "relative_intensity": null, "raman_active": false, "kinetic_energy": "S 84%", "motion": "stretches Cu–S"}, {"frequency_cm-1": 208, "symmetry": "B3u (∥ a)", "relative_intensity": 52, "raman_active": false, "kinetic_energy": "S 77%, Cu 16%", "motion": "stretches Cu–S"}, {"frequency_cm-1": 215, "symmetry": "Ag", "relative_intensity": null, "raman_active": true, "kinetic_energy": "S 77%, Cu 19%", "motion": "stretches Cu–S"}, {"frequency_cm-1": 219, "symmetry": "B1u (∥ c)", "relative_intensity": 51, "raman_active": false, "kinetic_energy": "S 72%, Cu 17%", "motion": "stretches Cu–S"}, {"frequency_cm-1": 231, "symmetry": "B2g", "relative_intensity": null, "raman_active": true, "kinetic_energy": "S 94%"}, {"frequency_cm-1": 232, "symmetry": "B3g", "relative_intensity": null, "raman_active": true, "kinetic_energy": "S 89%"}, {"frequency_cm-1": 237, "symmetry": "Ag", "relative_intensity": null, "raman_active": true, "kinetic_energy": "S 91%"}, {"frequency_cm-1": 239, "symmetry": "B1g", "relative_intensity": null, "raman_active": true, "kinetic_energy": "S 94%"}, {"frequency_cm-1": 242, "symmetry": "B1u (∥ c)", "relative_intensity": 6, "raman_active": false, "kinetic_energy": "S 94%", "motion": "stretches Cu–S"}, {"frequency_cm-1": 242, "symmetry": "B1g", "relative_intensity": null, "raman_active": true, "kinetic_energy": "S 91%", "motion": "stretches Cu–S"}, {"frequency_cm-1": 242, "symmetry": "B3g", "relative_intensity": null, "raman_active": true, "kinetic_energy": "S 95%", "motion": "stretches Cu–S"}, {"frequency_cm-1": 243, "symmetry": "B2u (∥ b)", "relative_intensity": 5, "raman_active": false, "kinetic_energy": "S 96%"}, {"frequency_cm-1": 244, "symmetry": "B3u (∥ a)", "relative_intensity": 7, "raman_active": false, "kinetic_energy": "S 87%", "motion": "stretches Cu–S"}, {"frequency_cm-1": 246, "symmetry": "B2g", "relative_intensity": null, "raman_active": true, "kinetic_energy": "S 81%, Cu 17%", "motion": "stretches Cu–S"}, {"frequency_cm-1": 247, "symmetry": "Au", "relative_intensity": null, "raman_active": false, "kinetic_energy": "S 95%"}, {"frequency_cm-1": 255, "symmetry": "B3u (∥ a)", "relative_intensity": 4, "raman_active": false, "kinetic_energy": "S 90%"}, {"frequency_cm-1": 272, "symmetry": "B1u (∥ c)", "relative_intensity": 13, "raman_active": false, "kinetic_energy": "S 87%", "motion": "stretches Cu–S"}, {"frequency_cm-1": 320, "symmetry": "Ag", "relative_intensity": null, "raman_active": true, "kinetic_energy": "S 97%", "motion": "stretches Cu–S"}, {"frequency_cm-1": 320, "symmetry": "B2g", "relative_intensity": null, "raman_active": true, "kinetic_energy": "S 96%", "motion": "stretches Cu–S"}, {"frequency_cm-1": 327, "symmetry": "Ag", "relative_intensity": null, "raman_active": true, "kinetic_energy": "S 93%"}, {"frequency_cm-1": 330, "symmetry": "B1u (∥ c)", "relative_intensity": 13, "raman_active": false, "kinetic_energy": "S 95%"}, {"frequency_cm-1": 350, "symmetry": "B3u (∥ a)", "relative_intensity": 21, "raman_active": false, "kinetic_energy": "S 97%"}, {"frequency_cm-1": 370, "symmetry": "B2g", "relative_intensity": null, "raman_active": true, "kinetic_energy": "S 92%"}]}, "ground_state": {"method": "r²SCAN", "program": "our DFT code", "energy_above_hull_meV_per_atom": 0, "magnetic_order_without_4f_moments": "none"}, "notes_on_the_results": {"notes": ["The Born charges, as means over directions and each element's atoms, are 4.13 for Er, 0.62 for Cu and −2.37 for S. A line's dipole needn't follow from the mean Born charges, since their principal values run from −3.45 to −1.38 for S."]}, "run_times": {"this_property": ["Our DFT code, r²SCAN DFPT Γ-point phonons, permittivity and Born charges with their ground state (16 atoms, 48 k-points, 384-point k-mesh for the field's response in a reduced basis): 8.5 min on 16 vCPUs (AMD EPYC)."]}}